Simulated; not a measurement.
{"formula": "Sc2TeSe2", "space_group": "Immm", "property": "Bader charges", "method": {"name": "r²SCAN+rVV10, with Bader's analysis of the density", "program": "our DFT code", "known_error": "In our tests on over 100 crystals, our DFT code's and VASP's mean charges of an element differed by 0.01 e in the median, and by about 0.3 e at most, in perchlorates, where our DFT code's match a calculation with all the electrons."}, "notes": ["A Bader charge is not an oxidation state: in a salt it's usually smaller, and in an alloy it also counts how the atoms share the space.", "Our own script averages the atoms' charges, and gives any maximum of the density on a bond between two like atoms of a non-metal or metalloid to those atoms.", "The values leave out spin–orbit coupling.", "The remaining notes are on the crystal's structure and ground state.", "Without spin–orbit coupling, a narrow gap in r²SCAN+rVV10 of a compound of Sb, Te, Hg or Tl can be too wide as well as too narrow.", "With spin–orbit coupling a gap in r²SCAN+rVV10 is usually too narrow, so it needn't be nearer the real one than the gap without."], "structure": {"cell": {"a": 3.96, "b": 5.354, "c": 12.523}, "sites": [["Sc", "4i", 0, 0, 0.1687], ["Te", "2b", 0, 0.5, 0.5], ["Se", "4j", 0.5, 0, 0.3143]], "relaxed_in": "r²SCAN+rVV10", "starting_structure": "a calculated one, made by putting other elements into a structure from the Materials Project or the Crystallography Open Database and relaxing it with the learned potential PET-OMat"}, "values": {"mean_charges_e": {"Sc": 1.77, "Te": -1.12, "Se": -1.21}, "mean_basin_volumes_Å3": {"Sc": 11.0, "Te": 44.0, "Se": 33.4}}, "ground_state": {"method": "r²SCAN+rVV10", "program": "our DFT code", "energy_above_hull_meV_per_atom": 33, "magnetic_order": "none"}, "run_times": {"this_property": ["Our DFT code, r²SCAN+rVV10 single point with Bader charges (5 atoms, 320 k-points): 18 s on 4 vCPUs (Intel Xeon)."]}}